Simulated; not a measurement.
{"material": "amorphous Hf₀.₈Si₀.₂O₁.₄₅N₀.₃₆ on monolayer MoTe₂", "family": "amorphous insulators on monolayer channels", "design": {"channel": "MoTe2", "host": "Hf", "guest": "Si", "share": 0.2, "nitrogen": 0.2}, "what": "one periodic stack of amorphous Hf₀.₈Si₀.₂O₁.₄₅N₀.₃₆ and monolayer MoTe₂, with two interfaces", "formula": "Hf40Mo12H8N18O77Si10Te24", "method": "A stack is periodic, with one perfect trigonal prismatic sheet of 12 formula units between the two faces of a film of the insulator. The film was melted and quenched alone by the learned potential PET-MAD, with every mass set to 25 u, and four hydrogens on each face, which extra anions balance (two H₂O in an oxide). Restraints kept it within 21 Å, the anions apart, and each hydrogen on an anion near its face. That potential, with D3's dispersion, laid the sheet on the film and set the stack's height. Then r²SCAN+rVV10 relaxed its atoms for up to about eight steps at Γ, and r²SCAN at one other k-point lined up the sheet and the film's middle by the potentials at their atoms. The insulator's edges are medians over 6 cells of the glass alone, which PET-MAD quenched and r²SCAN relaxed. They are from PBE0 with 1/ε∞ of exact exchange, in one snapshot of PET-MAD's zero-point and 300 K vibrations. The sheet is cut from the 2H crystal, as r²SCAN+rVV10 relaxes that. Its edges are the free sheet's in HSE06, each moved as spin–orbit coupling moves r²SCAN's. The code is our DFT code, but for the crystal, the spin–orbit shifts and the glass's ε∞, which are VASP's.", "check_against_measurements": {"summary": "This method failed its check, against 20 barriers for holes by photoemission on MoS₂ and WS₂ of one or more layers. A change of insulator was 1.31 eV off (root mean square), where 0.5 was allowed and predicting no change gives 1.28. The values were 1.0 eV off, and the worst, one each of TiO₂ and ZnO, 2.5 eV. Three changes of channel on silica were 0.95 eV off, against 0.57. Six conduction edges by internal photoemission were from 0.4 eV too low to 1.4 eV too high. These figures are from before hydrogen was tethered to the anions in the melt. The channel's gap, which the barrier for electrons subtracts, is unchecked, as are the density, the permittivity and the bonds.", "properties": {}}, "caveats": ["The barriers rest on the dipoles of the film's faces, which the potential and the assumed amount of hydrogen set, and the standard errors leave that out. The potential feels no long-range field, and nothing keeps a film unpolarised. So a stack's barriers are for the film's middle, between faces whose own can differ by 2 eV. An insulator that is grown on a sheet may meet it quite differently, and its screening of the sheet's gap isn't included.", "A stack has a gap if r²SCAN gives it over 0.3 eV at its one k-point. The others are averaged in, and the mean is unsound if they are the majority.", "By our own rule, a cell is partly crystallised if its cations' strongest Bragg peak is over half a perfect crystal's. Glassy ones have 0.15 to 0.4 of it, and some lie between.", "The hybrid's gaps of these glasses can miss those of real films by about 2 eV either way. Silica's is 9.9 eV against a measured 8.9 (Afanas'ev and Stesmans, 2000).", "The quick quench leaves defects in some films, such as molecules of water, or silicon with under four anions."], "this_stack": {"electron_barrier_ev": 1.491, "hole_barrier_ev": 2.426, "r2scan_gap_at_one_k_point_ev": 1.527}, "mean_of_all_stacks": {"electron_barrier_ev": 1.583, "hole_barrier_ev": 2.334, "percent_with_a_gap": 100.0}, "partly_crystallised": false, "strongest_bragg_peak_of_the_cations": 0.177, "closest_pair_across_without_hydrogen": {"atoms": "Te–O", "angstrom": 3.14}, "hydrogens_on_no_anion": 0, "oxygens_with_two_or_more_hydrogens": 1, "silicons_with_under_four_anions": 0, "quench_ps": 14.1, "structure_from_learned_potential": {"lattice_angstrom": [[12.271, 0.0, 0.0], [-6.135, 10.627, 0.0], [0.0, 0.0, 26.981]], "sites_fractional": [["Mo", 0.1728, 0.6703, 0.0651], ["Te", 0.8385, 0.3369, 0.9987], ["Te", 0.8402, 0.3376, 0.1318], ["Mo", 0.3397, 0.004, 0.0651], ["Te", 0.0058, 0.6702, 0.9988], ["Te", 0.0063, 0.6695, 0.1321], ["Mo", 0.1715, 0.1694, 0.064], ["Te", 0.8411, 0.836, 0.9996], ["Te", 0.8391, 0.8361, 0.1321], ["Mo", 0.3393, 0.5048, 0.0642], ["Te", 0.0039, 0.1684, 0.9979], ["Te", 0.0067, 0.1714, 0.1308], ["Mo", 0.5069, 0.8377, 0.0654], ["Te", 0.1722, 0.5039, 0.998], ["Te", 0.1725, 0.5032, 0.1311], ["Mo", 0.5062, 0.3374, 0.0649], ["Te", 0.1718, 0.0014, 0.9983], ["Te", 0.1733, 0.0049, 0.1316], ["Mo", 0.6728, 0.6701, 0.0654], ["Te", 0.3395, 0.337, 0.9979], ["Te", 0.3374, 0.3371, 0.1297], ["Mo", 0.8394, 0.0029, 0.0654], ["Te", 0.5076, 0.6717, 0.9984], ["Te", 0.5052, 0.6695, 0.1313], ["Mo", 0.6729, 0.1711, 0.0658], ["Te", 0.34, 0.837, 0.9987], ["Te", 0.3398, 0.8374, 0.1316], ["Mo", 0.8392, 0.5039, 0.0655], ["Te", 0.5064, 0.1702, 0.9988], ["Te", 0.506, 0.1707, 0.1317], ["Mo", 0.0067, 0.8364, 0.0658], ["Te", 0.6734, 0.5042, 0.9986], ["Te", 0.6719, 0.503, 0.132], ["Mo", 0.0059, 0.337, 0.0645], ["Te", 0.6733, 0.0052, 0.9996], ["Te", 0.6734, 0.0037, 0.1323], ["O", 0.6469, 0.4929, 0.3014], ["O", 0.5501, 0.6783, 0.5869], ["O", 0.3847, 0.2196, 0.4708], ["Hf", 0.681, 0.5909, 0.8157], ["O", 0.5699, 0.4304, 0.5156], ["O", 0.0886, 0.3357, 0.6014], ["N", 0.2288, 0.7013, 0.682], ["Hf", 0.4622, 0.3536, 0.3041], ["O", 0.8305, 0.5693, 0.3954], ["N", 0.1282, 0.0324, 0.517], ["Hf", 0.3174, 0.8719, 0.6447], ["N", 0.0131, 0.8308, 0.4201], ["O", 0.8485, 0.7079, 0.3112], ["Hf", 0.5933, 0.2373, 0.6459], ["O", 0.9032, 0.3307, 0.5456], ["O", 0.6126, 0.2939, 0.4521], ["Si", 0.1422, 0.6991, 0.5423], ["Hf", 0.9568, 0.8821, 0.7768], ["Hf", 0.5398, 0.3542, 0.7485], ["O", 0.3178, 0.9481, 0.7113], ["Hf", 0.6474, 0.6185, 0.5445], ["O", 0.2645, 0.6251, 0.3299], ["O", 0.6315, 0.2527, 0.725], ["O", 0.7893, 0.924, 0.3556], ["N", 0.7226, 0.169, 0.661], ["N", 0.6604, 0.7706, 0.2524], ["N", 0.9202, 0.1138, 0.6485], ["Hf", 0.291, 0.4698, 0.352], ["N", 0.136, 0.6578, 0.3996], ["O", 0.0921, 0.4296, 0.358], ["Hf", 0.6064, 0.7378, 0.6568], ["O", 0.1392, 0.2572, 0.6938], ["O", 0.2882, 0.7891, 0.5634], ["O", 0.5784, 0.1005, 0.3863], ["O", 0.4705, 0.845, 0.643], ["Hf", 0.0547, 0.0722, 0.6818], ["Hf", 0.6906, 0.4808, 0.4495], ["O", 0.3858, 0.2395, 0.5782], ["O", 0.2755, 0.2986, 0.3189], ["Si", 0.1776, 0.3584, 0.6508], ["O", 0.3078, 0.6004, 0.6038], ["O", 0.1414, 0.5686, 0.5247], ["O", 0.5313, 0.8811, 0.5464], ["O", 0.6309, 0.4075, 0.81], ["O", 0.6298, 0.8342, 0.7226], ["Si", 0.2998, 0.6178, 0.6631], ["O", 0.3162, 0.3838, 0.6311], ["Hf", 0.928, 0.2789, 0.3898], ["Si", 0.0879, 0.1374, 0.4963], ["Hf", 0.0149, 0.5433, 0.6948], ["O", 0.7874, 0.1152, 0.4272], ["O", 0.3484, 0.9693, 0.4419], ["O", 0.5257, 0.5256, 0.7646], ["O", 0.012, 0.5731, 0.3108], ["O", 0.4764, 0.3093, 0.6682], ["Hf", 0.8472, 0.4707, 0.5657], ["O", 0.8996, 0.9117, 0.8401], ["Hf", 0.1726, 0.9703, 0.4531], ["O", 0.0848, 0.1033, 0.4369], ["Hf", 0.1602, 0.1619, 0.3691], ["Hf", 0.3844, 0.3872, 0.4703], ["O", 0.7685, 0.0994, 0.5701], ["Hf", 0.5713, 0.673, 0.4362], ["Hf", 0.338, 0.739, 0.4014], ["O", 0.9276, 0.6473, 0.6774], ["O", 0.2425, 0.9151, 0.7962], ["O", 0.6923, 0.7018, 0.3784], ["Hf", 0.7801, 0.0136, 0.7062], ["Hf", 0.6526, 0.9759, 0.3822], ["Hf", 0.8862, 0.2494, 0.6175], ["O", 0.7681, 0.688, 0.8789], ["O", 0.4265, 0.6311, 0.6906], ["N", 0.9849, 0.3207, 0.4605], ["N", 0.6674, 0.3132, 0.5799], ["O", 0.4759, 0.06, 0.6245], ["O", 0.1758, 0.8813, 0.615], ["O", 0.8888, 0.3742, 0.7227], ["O", 0.3808, 0.1711, 0.7594], ["N", 0.9095, 0.9783, 0.7326], ["O", 0.5772, 0.1025, 0.5082], ["Hf", 0.4107, 0.6883, 0.5445], ["O", 0.7515, 0.3656, 0.2805], ["Hf", 0.8269, 0.1696, 0.4973], ["O", 0.1943, 0.2934, 0.5061], ["O", 0.0171, 0.2005, 0.3521], ["Hf", 0.9988, 0.664, 0.4396], ["N", 0.7652, 0.1208, 0.3232], ["Hf", 0.8907, 0.062, 0.3088], ["O", 0.2684, 0.0883, 0.39], ["O", 0.6924, 0.4822, 0.7074], ["O", 0.0232, 0.9973, 0.3347], ["O", 0.135, 0.9998, 0.7392], ["O", 0.0728, 0.63, 0.7599], ["Hf", 0.6473, 0.6534, 0.3083], ["O", 0.7717, 0.5806, 0.5805], ["Hf", 0.908, 0.7549, 0.6136], ["N", 0.7578, 0.7112, 0.6637], ["O", 0.3516, 0.0373, 0.5396], ["O", 0.8203, 0.3571, 0.3702], ["O", 0.5279, 0.4683, 0.4198], ["O", 0.4565, 0.5269, 0.313], ["O", 0.5249, 0.4857, 0.8777], ["N", 0.9518, 0.1148, 0.5222], ["Hf", 0.8935, 0.8303, 0.3671], ["O", 0.1306, 0.7771, 0.4942], ["O", 0.9271, 0.4382, 0.6284], ["O", 0.7078, 0.9173, 0.6322], ["O", 0.0156, 0.6591, 0.5752], ["O", 0.2675, 0.3506, 0.4093], ["Si", 0.3586, 0.2784, 0.6327], ["Hf", 0.2445, 0.7699, 0.7585], ["Si", 0.7946, 0.6303, 0.7067], ["Hf", 0.5996, 0.9954, 0.6066], ["O", 0.1777, 0.4778, 0.6791], ["N", 0.367, 0.723, 0.7902], ["Si", 0.7586, 0.2396, 0.7212], ["O", 0.8598, 0.5266, 0.4901], ["O", 0.7675, 0.1335, 0.7533], ["Hf", 0.4581, 0.1536, 0.4118], ["Hf", 0.6831, 0.2267, 0.3286], ["O", 0.7105, 0.6571, 0.4752], ["Hf", 0.4161, 0.9353, 0.5067], ["Hf", 0.087, 0.3841, 0.5227], ["N", 0.6374, 0.7457, 0.8218], ["O", 0.4742, 0.863, 0.3619], ["Hf", 0.8752, 0.9896, 0.5852], ["Hf", 0.8317, 0.5208, 0.3211], ["O", 0.3702, 0.7603, 0.4754], ["O", 0.7285, 0.8869, 0.9066], ["Hf", 0.511, 0.69, 0.7684], ["O", 0.3964, 0.6091, 0.4009], ["Hf", 0.2098, 0.0375, 0.5826], ["Hf", 0.5201, 0.234, 0.5268], ["N", 0.8308, 0.6952, 0.7646], ["O", 0.4401, 0.2823, 0.2394], ["Si", 0.2776, 0.0242, 0.7535], ["O", 0.6205, 0.8499, 0.4375], ["O", 0.9126, 0.037, 0.2381], ["O", 0.2393, 0.1408, 0.6473], ["O", 0.8033, 0.8015, 0.5645], ["N", 0.0077, 0.9553, 0.6178], ["Si", 0.7599, 0.8131, 0.8628], ["N", 0.4558, 0.5741, 0.5008], ["Si", 0.1168, 0.5738, 0.3471], ["O", 0.5118, 0.2482, 0.3447], ["H", 0.9739, 0.0171, 0.2257], ["H", 0.7393, 0.8366, 0.235], ["H", 0.3889, 0.2785, 0.2116], ["H", 0.5854, 0.7733, 0.238], ["H", 0.6536, 0.8895, 0.8985], ["H", 0.3786, 0.7467, 0.827], ["H", 0.5686, 0.5276, 0.9079], ["H", 0.5169, 0.4033, 0.8787]]}, "structure_after_r2scan": {"lattice_angstrom": [[12.271, 0.0, 0.0], [-6.135, 10.627, 0.0], [0.0, 0.0, 26.981]], "sites_fractional": [["Mo", 0.2243, 0.7217, 0.0668], ["Te", 0.8924, 0.391, 0.0008], ["Te", 0.8936, 0.3909, 0.1326], ["Mo", 0.393, 0.0605, 0.0669], ["Te", 0.0593, 0.7245, 0.9999], ["Te", 0.0594, 0.7237, 0.1341], ["Mo", 0.2222, 0.2202, 0.0658], ["Te", 0.894, 0.8894, 0.0007], ["Te", 0.8928, 0.8903, 0.1323], ["Mo", 0.3905, 0.5597, 0.0664], ["Te", 0.058, 0.223, 0.9989], ["Te", 0.0596, 0.2246, 0.133], ["Mo", 0.5624, 0.8916, 0.0666], ["Te", 0.2258, 0.5578, 0.9989], ["Te", 0.2251, 0.5567, 0.134], ["Mo", 0.5632, 0.3913, 0.0672], ["Te", 0.2256, 0.056, 0.9994], ["Te", 0.2264, 0.059, 0.134], ["Mo", 0.7236, 0.7211, 0.0665], ["Te", 0.393, 0.3905, 0.0012], ["Te", 0.3905, 0.3905, 0.1309], ["Mo", 0.8927, 0.0586, 0.0663], ["Te", 0.5578, 0.7225, 0.9998], ["Te", 0.5578, 0.7232, 0.1332], ["Mo", 0.7248, 0.2219, 0.0669], ["Te", 0.3938, 0.892, 0.001], ["Te", 0.3938, 0.8918, 0.1326], ["Mo", 0.8922, 0.5598, 0.0669], ["Te", 0.5601, 0.2245, 1.0], ["Te", 0.5612, 0.224, 0.1341], ["Mo", 0.0626, 0.8908, 0.0672], ["Te", 0.7258, 0.5572, 0.9993], ["Te", 0.7263, 0.5579, 0.1344], ["Mo", 0.0622, 0.3913, 0.0661], ["Te", 0.7269, 0.0585, 0.9996], ["Te", 0.7276, 0.0575, 0.1341], ["O", 0.6395, 0.4802, 0.2996], ["O", 0.5351, 0.6632, 0.5858], ["O", 0.3687, 0.2003, 0.4695], ["Hf", 0.6665, 0.5805, 0.8166], ["O", 0.5545, 0.4122, 0.5154], ["O", 0.0749, 0.3207, 0.6014], ["N", 0.2151, 0.6876, 0.6809], ["Hf", 0.4532, 0.3431, 0.3033], ["O", 0.8191, 0.552, 0.3958], ["N", 0.1089, 0.0166, 0.5175], ["Hf", 0.305, 0.8592, 0.6439], ["N", 0.0053, 0.8195, 0.421], ["O", 0.8398, 0.6916, 0.3128], ["Hf", 0.5815, 0.2235, 0.6458], ["O", 0.8936, 0.3192, 0.5452], ["O", 0.5986, 0.2759, 0.4527], ["Si", 0.1287, 0.6861, 0.5427], ["Hf", 0.9405, 0.8691, 0.7754], ["Hf", 0.5274, 0.3423, 0.749], ["O", 0.3027, 0.9358, 0.7098], ["Hf", 0.6313, 0.6005, 0.5437], ["O", 0.2542, 0.6124, 0.33], ["O", 0.6183, 0.2385, 0.726], ["O", 0.7897, 0.9199, 0.3663], ["N", 0.7092, 0.1537, 0.6615], ["N", 0.7036, 0.8153, 0.2655], ["N", 0.906, 0.0977, 0.6468], ["Hf", 0.283, 0.4579, 0.3517], ["N", 0.1242, 0.6442, 0.399], ["O", 0.0819, 0.4154, 0.3586], ["Hf", 0.5914, 0.7246, 0.6555], ["O", 0.1231, 0.2416, 0.6932], ["O", 0.2747, 0.7742, 0.5636], ["O", 0.5651, 0.0837, 0.3847], ["O", 0.4588, 0.8339, 0.6414], ["Hf", 0.0391, 0.0566, 0.6806], ["Hf", 0.6787, 0.4639, 0.4494], ["O", 0.3699, 0.2209, 0.5776], ["O", 0.2688, 0.2878, 0.3205], ["Si", 0.1645, 0.3437, 0.6504], ["O", 0.2916, 0.584, 0.603], ["O", 0.1274, 0.5555, 0.5248], ["O", 0.515, 0.8632, 0.545], ["O", 0.6123, 0.3967, 0.8114], ["O", 0.6156, 0.8217, 0.721], ["Si", 0.2848, 0.6028, 0.6623], ["O", 0.3026, 0.3675, 0.6306], ["Hf", 0.9176, 0.2632, 0.3888], ["Si", 0.0741, 0.1238, 0.4957], ["Hf", 0.0004, 0.53, 0.6943], ["O", 0.7712, 0.1076, 0.4277], ["O", 0.3383, 0.9515, 0.4388], ["O", 0.5164, 0.5174, 0.7625], ["O", 0.0011, 0.5553, 0.3096], ["O", 0.4632, 0.2942, 0.6675], ["Hf", 0.8342, 0.4555, 0.5651], ["O", 0.8843, 0.9042, 0.8374], ["Hf", 0.1664, 0.9626, 0.4541], ["O", 0.08, 0.0924, 0.4365], ["Hf", 0.1458, 0.1446, 0.367], ["Hf", 0.3706, 0.3703, 0.4695], ["O", 0.7562, 0.0878, 0.569], ["Hf", 0.5583, 0.6571, 0.4355], ["Hf", 0.3284, 0.7277, 0.4002], ["O", 0.9121, 0.6332, 0.6766], ["O", 0.2311, 0.9031, 0.7953], ["O", 0.6753, 0.6864, 0.3759], ["Hf", 0.7638, 0.0003, 0.704], ["Hf", 0.6447, 0.9612, 0.3839], ["Hf", 0.8722, 0.235, 0.6171], ["O", 0.7565, 0.6819, 0.8778], ["O", 0.4122, 0.6183, 0.6891], ["N", 0.9756, 0.3078, 0.46], ["N", 0.6544, 0.2966, 0.5795], ["O", 0.4629, 0.0486, 0.6216], ["O", 0.1634, 0.8666, 0.6141], ["O", 0.8754, 0.3596, 0.7221], ["O", 0.3653, 0.1578, 0.7585], ["N", 0.8911, 0.9596, 0.7294], ["O", 0.558, 0.0827, 0.5104], ["Hf", 0.3955, 0.6712, 0.5436], ["O", 0.7394, 0.3478, 0.2794], ["Hf", 0.8169, 0.1604, 0.4967], ["O", 0.1815, 0.2789, 0.5062], ["O", 0.9987, 0.1785, 0.3519], ["Hf", 0.9882, 0.6511, 0.4396], ["N", 0.7476, 0.0961, 0.322], ["Hf", 0.8724, 0.0366, 0.3071], ["O", 0.2571, 0.074, 0.3885], ["O", 0.6798, 0.466, 0.7072], ["O", 0.0119, 0.9778, 0.3343], ["O", 0.1188, 0.9844, 0.7386], ["O", 0.0575, 0.6182, 0.7585], ["Hf", 0.6452, 0.643, 0.3066], ["O", 0.7572, 0.5641, 0.5791], ["Hf", 0.8914, 0.738, 0.6127], ["N", 0.7401, 0.6937, 0.6627], ["O", 0.3252, 0.0152, 0.5344], ["O", 0.8062, 0.3381, 0.3685], ["O", 0.5167, 0.4525, 0.4195], ["O", 0.4522, 0.518, 0.3125], ["O", 0.496, 0.491, 0.8722], ["N", 0.9378, 0.1014, 0.5211], ["Hf", 0.8852, 0.8182, 0.3684], ["O", 0.1196, 0.7634, 0.4943], ["O", 0.913, 0.4243, 0.6282], ["O", 0.6927, 0.9032, 0.6298], ["O", 0.0019, 0.6456, 0.5755], ["O", 0.2557, 0.3391, 0.4092], ["Si", 0.3442, 0.261, 0.6324], ["Hf", 0.2297, 0.7573, 0.7575], ["Si", 0.7788, 0.6153, 0.7062], ["Hf", 0.5856, 0.9816, 0.6032], ["O", 0.1645, 0.4628, 0.6789], ["N", 0.3502, 0.7074, 0.7882], ["Si", 0.7448, 0.2249, 0.7218], ["O", 0.8465, 0.5106, 0.4902], ["O", 0.7541, 0.1183, 0.7533], ["Hf", 0.4466, 0.1382, 0.4096], ["Hf", 0.6698, 0.2068, 0.3267], ["O", 0.6976, 0.6398, 0.4749], ["Hf", 0.3972, 0.9155, 0.5053], ["Hf", 0.0771, 0.373, 0.5225], ["N", 0.6233, 0.7363, 0.8215], ["O", 0.4692, 0.8457, 0.3603], ["Hf", 0.8622, 0.9741, 0.5834], ["Hf", 0.8213, 0.5018, 0.3207], ["O", 0.3525, 0.7409, 0.4747], ["O", 0.7212, 0.8769, 0.9084], ["Hf", 0.4987, 0.6788, 0.768], ["O", 0.3847, 0.5956, 0.4009], ["Hf", 0.1932, 0.0211, 0.5819], ["Hf", 0.5043, 0.2164, 0.5262], ["N", 0.8154, 0.6817, 0.7639], ["O", 0.4195, 0.2684, 0.239], ["Si", 0.2627, 0.0108, 0.7526], ["O", 0.6047, 0.8327, 0.4404], ["O", 0.9552, 0.0749, 0.2418], ["O", 0.2245, 0.1244, 0.6473], ["O", 0.7873, 0.785, 0.5639], ["N", 0.9932, 0.9392, 0.6168], ["Si", 0.747, 0.8061, 0.862], ["N", 0.4426, 0.5574, 0.4998], ["Si", 0.1062, 0.5594, 0.3468], ["O", 0.5023, 0.2368, 0.3441], ["H", 0.9605, 0.0151, 0.2199], ["H", 0.7402, 0.8248, 0.2308], ["H", 0.3552, 0.2518, 0.2147], ["H", 0.629, 0.8312, 0.2611], ["H", 0.6723, 0.9159, 0.9003], ["H", 0.3577, 0.7252, 0.8257], ["H", 0.5119, 0.5435, 0.9011], ["H", 0.4731, 0.4081, 0.884]]}, "definitions": "The barrier for holes is the channel's valence edge less the insulator's, and that for electrons is the insulator's conduction edge less the channel's. By our own rule, the glass's valence edge passes over one filled level for every 20 anions, which in oxides usually puts it 0.2 to 0.7 eV under the highest, and with nitrogen can put it further. Its conduction edge passes over up to as many empty levels that are spread over fewer than ten atoms.", "run_times": ["r²SCAN and HSE06 on the channel in our DFT code, 2 runs (3 to 12 atoms): 17 to 235 s each on 16 vCPUs (AMD EPYC, Intel Xeon).", "melt, quench and vibrations of the glass with PET-MAD, 6 runs (99 atoms): 924 to 2,653 s each on 4 vCPUs (AMD EPYC, Intel Xeon).", "r²SCAN relaxation of the glass in our DFT code, 6 runs (99 atoms): 152 to 981 s each on 16 vCPUs (AMD EPYC, Intel Xeon).", "levels of the glass in our DFT code, once with HSE06 and twice with dielectric-dependent PBE0, 6 runs (99 atoms): 371 to 793 s each on 16 vCPUs (AMD EPYC, Intel Xeon).", "melt and quench of the film with PET-MAD, 16 runs (153 atoms): 933 to 1,965 s each on 4 vCPUs (AMD EPYC, Intel Xeon).", "relaxation of the sheet on the film with PET-MAD and D3, 16 runs (189 atoms): 370 to 1,001 s each on 4 vCPUs (AMD EPYC, Intel Xeon).", "r²SCAN+rVV10 relaxation of the stack in our DFT code, 16 runs (189 atoms): 131 to 478 s each on 16 vCPUs (AMD EPYC, Intel Xeon)."]}